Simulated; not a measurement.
{"formula": "Mo3Te2Se4", "space_group": "P-6m2", "property": "band gap under pressure", "method": {"name": "r²SCAN+rVV10, from cells of slightly less and more volume with the shape and atoms relaxed, at 0 K", "program": "dft", "known_error": "In our tests of r²SCAN on nine mostly stiff crystals without moments, the gap's dE/d ln V was on average 1.0 eV from the measured one and its dE/dP 7 meV per GPa, though a soft crystal's error per GPa can be many times that."}, "notes": ["Its molecules, chains or layers are only weakly bound to one another, so the modulus, and any slope per GPa, is rough.", "The slopes leave out spin–orbit coupling, which can change them.", "The remaining notes are on the crystal's structure and ground state.", "Without spin–orbit coupling, a narrow gap in r²SCAN+rVV10 of a compound of Sb, Te, Hg or Tl can be too wide as well as too narrow."], "caution": "Some of these results are doubtful; see the notes after them.", "structure": {"cell": {"a": 3.379, "c": 20.831}, "sites": [["Mo", "1a", 0, 0, 0], ["Mo", "2h", "1/3", "2/3", 0.3294], ["Te", "2h", "1/3", "2/3", 0.0892], ["Se", "2g", 0, 0, 0.251], ["Se", "2g", 0, 0, 0.4078]], "relaxed_in": "r²SCAN+rVV10", "starting_structure": "a calculated one from the Alexandria database"}, "values": {"gap_slope_with_pressure_meV_per_GPa": 18.7, "gap_slope_with_log_volume_eV": -0.62, "least_direct_gap_slope_with_log_volume_eV": -1.82, "hydrostatic_bulk_modulus_GPa": 33.0}, "ground_state": {"method": "r²SCAN+rVV10", "program": "dft", "energy_above_hull_meV_per_atom": 37, "band_gap_eV": 0.64, "band_gap_with_spin_orbit_eV": 0.57, "magnetic_order": "none"}, "notes_on_the_results": {"notes": ["With 2% less and more volume (steps of 0.02 in ln V), and the shape and atoms relaxed, the pressure changes by +0.75 and −0.56 GPa, which is a bulk modulus of 33.0 GPa. Each 1% of volume changes a by 0.13% and c by 0.74%.", "The r²SCAN+rVV10 gap changes by +13 meV when squeezed and by −11 meV when stretched, so dE/d ln V is −0.62 eV and dE/dP is 18.7 meV per GPa.", "The least direct gap changes by +37 meV when squeezed and by −36 meV when stretched, so its dE/d ln V is −1.82 eV and its dE/dP is 55.3 meV per GPa.", "Its elastic constants didn't settle whether the structure is mechanically stable, and these results are for it with its symmetry kept.", "A slope of under 1 eV in the volume is within the method's error, so even its sign is unsure."]}, "run_times": {"this_property": ["r²SCAN+rVV10 relaxation in a fixed cell, 7 runs (9 atoms, 242 k-points): from 8 s (1 step) to 20 s (6 steps) on 16 vCPUs (AMD EPYC), summing to 94 s.", "r²SCAN+rVV10 single point with band energies, 3 runs (9 atoms, 162 k-points, bands at 34 k-points): 22 s each on 4 vCPUs (AMD EPYC), summing to 66 s.", "Together these used 29 vCPU-minutes."]}}